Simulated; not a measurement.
{"formula": "CuCoTiS4", "space_group": "Imma", "property": "plasma frequency and Fermi velocity", "method": {"name": "r²SCAN", "program": "The DFT code and BoltzTraP2 26.3.1", "known_error": "In our tests on 28 metals, its plasma frequencies missed the measured ones by 13% in the median and were mostly too high, most of all in the magnets Fe and FeSn, at 1.7 and 2.6 times the measured."}, "notes": ["BoltzTraP2 interpolated the bands from 2744 irreducible k-points. The sums over the Fermi surface are at 300 K, without spin–orbit coupling. The plasma frequency is Drude's, unscreened. All electrons are taken to have one mean free path λ, which isn't calculated. Correlations that make electrons heavier are left out.", "The remaining notes are on the crystal's structure and ground state.", "r²SCAN puts Cu's and Ag's filled d levels too high, so such a compound's gap is typically 0.6 to 1.1 eV too narrow, and can close."], "caution": "Some of these results are doubtful; see the notes after them.", "values": {"plasma_frequency_eV": 0.46, "rms_fermi_velocity_1e5_m_per_s": 2.29, "resistivity_times_mean_free_path_1e-16_ohm_m2": 574, "lowest_plasma_frequency_eV": 0.25, "highest_plasma_frequency_eV": 0.66, "resistivity_times_mean_free_path_along_best_axis_1e-16_ohm_m2": 298, "resistivity_times_mean_free_path_along_worst_axis_1e-16_ohm_m2": null}, "structure": {"cell": {"a": 6.827, "b": 6.971, "c": 9.723}, "sites": [["Cu", "4e", 0, 0.25, 0.6244], ["Co", "4a", 0, 0, 0], ["Ti", "4c", 0.25, 0.25, 0.25], ["S", "8h", 0, 0.0064, 0.2374], ["S", "8i", 0.2233, 0.25, 0.0017]], "relaxed_in": "r²SCAN", "starting_structure": "a calculated one from the Materials Project"}, "ground_state": {"method": "r²SCAN", "program": "dft", "energy_above_hull_meV_per_atom": 32, "magnetic_order": "none"}, "notes_on_the_results": {"notes": ["The plasma frequency is 0.66 eV along a, 0.36 along b and 0.25 along c, with a root mean square of 0.46. On their own k-mesh, these sums have 0.025 states per eV and atom at the Fermi level.", "The resistivity times λ is 298 × 10⁻¹⁶ Ω m² along a, 808 along b and 1600 along c, with a harmonic mean of 574. A product of over 999 isn't given as a value, since it is only rough, and the k-mesh's noise can make it far too low.", "In this method it has few carriers, whose number rests on a slight overlap of the bands, so these figures are only rough."]}, "run_times": {"this_property": ["r²SCAN single point with band energies, 11 runs (14 atoms, 192 k-points): from 10 s (bands at 64 k-points) to 43 s (bands at 1,000 k-points) on 16 vCPUs, summing to 5.3 min.", "BoltzTraP2, band interpolation and Boltzmann transport, 5 runs (14 atoms, 7 bands): from 2 s (64 irreducible k-points) to 38 s (2,744 irreducible k-points) on 4 vCPUs (Intel Xeon), summing to 52 s.", "Together these used 88 vCPU-minutes."]}}